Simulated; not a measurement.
{"series": "A molecule breaks one of a surface atom's bonds (the etchant: PF₃; the proton's relay: none; the surface: amorphous SiO₂ with 4.1 OH per nm²; the site: 1; the atom's end groups at first: F; the kind of bond: one to the solid; the earlier steps' gas: HF)", "what_changes": "the number of earlier steps on that atom", "about": "These values are gathered from the members' own records, and the series may have further members that aren't given here. A pair of members is compared in the methods that have both. The methods disagree on it if two put it in opposite orders, each by more than any stated margin, and it's otherwise too close to tell if one is within that margin. Signs are counted likewise. A percentage is null where the mean size is within the margin. Agreement between methods doesn't show that they're right.", "quantities": [{"quantity": "the barrier from the lowest earlier minimum on the surface to the saddle, in eV", "methods_and_checks": ["Plane-wave PAW DFT on slabs in VASP 6.6.1, with no zero-point terms. A learned potential proposed the structures, r²SCAN+rVV10 converged them, and any other method is a single point on those. Where 17 saddles from the same search were set against experiments, mostly for small molecules on silicon and metals, r²SCAN+rVV10's energy from the gas was off by 0.38 eV on average (70% of their mean size), and too low in 16. Against seven measured activation energies of eliminations from silanes, halodisilanes and germanes in the gas, r²SCAN+rVV10 with zero-point terms was off by 0.18 eV on average (8%), and missed our mark on the changes between like reactions (0.28 eV off, or about 100% of their mean size). On those molecules ωB97M-V (7%) and CCSD(T) (5%) met our marks. The highest step of one atom's removal didn't predict the measured activation energies of eight whole etches of Si and SiO₂, and missed our mark. Three of those, all by halogens or their atoms, had a stage for which no path to a stable product was found, and the other five were off by 0.8 eV on average (about 80%). These checks, and any counts of repeated searches, are from calculations in our DFT code, another code. The quickest 26 of 28 steps that were searched afresh in both codes had the same sort of outcome, though in one a search found only a part of the path. Their r²SCAN+rVV10 barriers and other energies differed by a mean 0.018 eV (under 2%), and by at most 0.05 eV but for two reaction energies (0.13 and 0.28 eV), whose searches probably found different products. The other 2 weren't compared. RPBE has no dispersion term, so can put a state that dispersion binds, as it does a large adsorbed molecule, far too high. The methods' agreement is therefore also counted without it. A value “on a cluster” is a hybrid's on the slab, corrected to the named method on a cluster that is cut from it, and so isn't independent of that hybrid's."], "members": [{"member": "0, (*O)₃SiF, bond to *O (a back bond)", "note": "Its own record lists a doubt. It counts from a form of the surface 0.25 eV below the prepared one.", "r²SCAN+rVV10": 2.0, "CCSD(T) on a cluster": 2.31, "HSE06-D3(BJ)": 2.17, "rev-vdW-DF2": 1.86, "RPBE": 2.21, "ωB97M-V on a cluster": 2.11}, {"member": "1, (*O)₂SiF₂, bond to *O (a back bond)", "note": "Its own record lists a doubt.", "r²SCAN+rVV10": 1.96, "CCSD(T) on a cluster": 2.3, "HSE06-D3(BJ)": 2.2, "rev-vdW-DF2": 1.89, "RPBE": 2.3, "ωB97M-V on a cluster": 2.13}, {"member": "2, (*O)SiF₃, bond to *O (a back bond)", "note": "Its own record lists a doubt.", "r²SCAN+rVV10": 1.77, "CCSD(T) on a cluster": 1.99, "HSE06-D3(BJ)": 1.88, "rev-vdW-DF2": 1.57, "RPBE": 1.77, "ωB97M-V on a cluster": 1.8}], "agreement": {"margin": 0.03, "all methods but CCSD(T) on a cluster and RPBE and ωB97M-V on a cluster": {"on_each_member's_sign": {"agree": 3, "disagree": 0}, "on_each_pair's_order": {"agree": 2, "disagree": 0, "too_close_to_tell": 1}}, "all methods": {"on_each_member's_sign": {"agree": 3, "disagree": 0}, "on_each_pair's_order": {"agree": 2, "disagree": 1}}, "HSE06-D3(BJ) against r²SCAN+rVV10": {"on_each_member's_sign": {"agree": 3, "disagree": 0}, "on_each_pair's_order": {"agree": 2, "disagree": 0, "too_close_to_tell": 1}, "mean_difference": 0.173, "mean_absolute_difference_as_percent_of_the_mean_size": 9.1, "mean_absolute_difference_in_changes_between_members_as_percent_of_their_mean_size": 56.5}, "rev-vdW-DF2 against r²SCAN+rVV10": {"on_each_member's_sign": {"agree": 3, "disagree": 0}, "on_each_pair's_order": {"agree": 2, "disagree": 0, "too_close_to_tell": 1}, "mean_difference": -0.137, "mean_absolute_difference_as_percent_of_the_mean_size": 7.2, "mean_absolute_difference_in_changes_between_members_as_percent_of_their_mean_size": 56.5}, "CCSD(T) on a cluster against r²SCAN+rVV10": {"on_each_member's_sign": {"agree": 3, "disagree": 0}, "on_each_pair's_order": {"agree": 2, "disagree": 0, "too_close_to_tell": 1}, "mean_difference": 0.29, "mean_absolute_difference_as_percent_of_the_mean_size": 15.2, "mean_absolute_difference_in_changes_between_members_as_percent_of_their_mean_size": 52.2}, "RPBE against r²SCAN+rVV10": {"on_each_member's_sign": {"agree": 3, "disagree": 0}, "on_each_pair's_order": {"agree": 2, "disagree": 1}, "mean_difference": 0.183, "mean_absolute_difference_as_percent_of_the_mean_size": 9.6, "mean_absolute_difference_in_changes_between_members_as_percent_of_their_mean_size": 147.8}, "ωB97M-V on a cluster against r²SCAN+rVV10": {"on_each_member's_sign": {"agree": 3, "disagree": 0}, "on_each_pair's_order": {"agree": 2, "disagree": 0, "too_close_to_tell": 1}, "mean_difference": 0.103, "mean_absolute_difference_as_percent_of_the_mean_size": 5.4, "mean_absolute_difference_in_changes_between_members_as_percent_of_their_mean_size": 60.9}}}, {"quantity": "the largest rise on the whole way from the reactants to the products, any desorption included, in eV", "methods_and_checks": ["Plane-wave PAW DFT on slabs in VASP 6.6.1, with no zero-point terms. A learned potential proposed the structures, r²SCAN+rVV10 converged them, and any other method is a single point on those. Where 17 saddles from the same search were set against experiments, mostly for small molecules on silicon and metals, r²SCAN+rVV10's energy from the gas was off by 0.38 eV on average (70% of their mean size), and too low in 16. Against seven measured activation energies of eliminations from silanes, halodisilanes and germanes in the gas, r²SCAN+rVV10 with zero-point terms was off by 0.18 eV on average (8%), and missed our mark on the changes between like reactions (0.28 eV off, or about 100% of their mean size). On those molecules ωB97M-V (7%) and CCSD(T) (5%) met our marks. The highest step of one atom's removal didn't predict the measured activation energies of eight whole etches of Si and SiO₂, and missed our mark. Three of those, all by halogens or their atoms, had a stage for which no path to a stable product was found, and the other five were off by 0.8 eV on average (about 80%). These checks, and any counts of repeated searches, are from calculations in our DFT code, another code. The quickest 26 of 28 steps that were searched afresh in both codes had the same sort of outcome, though in one a search found only a part of the path. Their r²SCAN+rVV10 barriers and other energies differed by a mean 0.018 eV (under 2%), and by at most 0.05 eV but for two reaction energies (0.13 and 0.28 eV), whose searches probably found different products. The other 2 weren't compared. RPBE has no dispersion term, so can put a state that dispersion binds, as it does a large adsorbed molecule, far too high. The methods' agreement is therefore also counted without it. A value “on a cluster” is a hybrid's on the slab, corrected to the named method on a cluster that is cut from it, and so isn't independent of that hybrid's."], "members": [{"member": "0, (*O)₃SiF, bond to *O (a back bond)", "note": "Its own record lists a doubt. It counts from a form of the surface 0.25 eV below the prepared one.", "r²SCAN+rVV10": 2.0, "CCSD(T) on a cluster": 2.31, "HSE06-D3(BJ)": 2.17, "rev-vdW-DF2": 1.86, "RPBE": 2.5, "ωB97M-V on a cluster": 2.11}, {"member": "1, (*O)₂SiF₂, bond to *O (a back bond)", "note": "Its own record lists a doubt.", "r²SCAN+rVV10": 1.96, "CCSD(T) on a cluster": 2.3, "HSE06-D3(BJ)": 2.2, "rev-vdW-DF2": 1.89, "RPBE": 2.38, "ωB97M-V on a cluster": 2.13}, {"member": "2, (*O)SiF₃, bond to *O (a back bond)", "note": "Its own record lists a doubt.", "r²SCAN+rVV10": 1.77, "CCSD(T) on a cluster": 1.99, "HSE06-D3(BJ)": 1.88, "rev-vdW-DF2": 1.57, "RPBE": 2.08, "ωB97M-V on a cluster": 1.8}], "agreement": {"margin": 0.03, "all methods but CCSD(T) on a cluster and RPBE and ωB97M-V on a cluster": {"on_each_member's_sign": {"agree": 3, "disagree": 0}, "on_each_pair's_order": {"agree": 2, "disagree": 0, "too_close_to_tell": 1}}, "all methods": {"on_each_member's_sign": {"agree": 3, "disagree": 0}, "on_each_pair's_order": {"agree": 2, "disagree": 0, "too_close_to_tell": 1}}, "HSE06-D3(BJ) against r²SCAN+rVV10": {"on_each_member's_sign": {"agree": 3, "disagree": 0}, "on_each_pair's_order": {"agree": 2, "disagree": 0, "too_close_to_tell": 1}, "mean_difference": 0.173, "mean_absolute_difference_as_percent_of_the_mean_size": 9.1, "mean_absolute_difference_in_changes_between_members_as_percent_of_their_mean_size": 56.5}, "rev-vdW-DF2 against r²SCAN+rVV10": {"on_each_member's_sign": {"agree": 3, "disagree": 0}, "on_each_pair's_order": {"agree": 2, "disagree": 0, "too_close_to_tell": 1}, "mean_difference": -0.137, "mean_absolute_difference_as_percent_of_the_mean_size": 7.2, "mean_absolute_difference_in_changes_between_members_as_percent_of_their_mean_size": 56.5}, "CCSD(T) on a cluster against r²SCAN+rVV10": {"on_each_member's_sign": {"agree": 3, "disagree": 0}, "on_each_pair's_order": {"agree": 2, "disagree": 0, "too_close_to_tell": 1}, "mean_difference": 0.29, "mean_absolute_difference_as_percent_of_the_mean_size": 15.2, "mean_absolute_difference_in_changes_between_members_as_percent_of_their_mean_size": 52.2}, "RPBE against r²SCAN+rVV10": {"on_each_member's_sign": {"agree": 3, "disagree": 0}, "on_each_pair's_order": {"agree": 3, "disagree": 0}, "mean_difference": 0.41, "mean_absolute_difference_as_percent_of_the_mean_size": 21.5, "mean_absolute_difference_in_changes_between_members_as_percent_of_their_mean_size": 82.6}, "ωB97M-V on a cluster against r²SCAN+rVV10": {"on_each_member's_sign": {"agree": 3, "disagree": 0}, "on_each_pair's_order": {"agree": 2, "disagree": 0, "too_close_to_tell": 1}, "mean_difference": 0.103, "mean_absolute_difference_as_percent_of_the_mean_size": 5.4, "mean_absolute_difference_in_changes_between_members_as_percent_of_their_mean_size": 60.9}}}, {"quantity": "the saddle's energy from the gas, in eV", "methods_and_checks": ["Plane-wave PAW DFT on slabs in VASP 6.6.1, with no zero-point terms. A learned potential proposed the structures, r²SCAN+rVV10 converged them, and any other method is a single point on those. Where 17 saddles from the same search were set against experiments, mostly for small molecules on silicon and metals, r²SCAN+rVV10's energy from the gas was off by 0.38 eV on average (70% of their mean size), and too low in 16. Against seven measured activation energies of eliminations from silanes, halodisilanes and germanes in the gas, r²SCAN+rVV10 with zero-point terms was off by 0.18 eV on average (8%), and missed our mark on the changes between like reactions (0.28 eV off, or about 100% of their mean size). On those molecules ωB97M-V (7%) and CCSD(T) (5%) met our marks. The highest step of one atom's removal didn't predict the measured activation energies of eight whole etches of Si and SiO₂, and missed our mark. Three of those, all by halogens or their atoms, had a stage for which no path to a stable product was found, and the other five were off by 0.8 eV on average (about 80%). These checks, and any counts of repeated searches, are from calculations in our DFT code, another code. The quickest 26 of 28 steps that were searched afresh in both codes had the same sort of outcome, though in one a search found only a part of the path. Their r²SCAN+rVV10 barriers and other energies differed by a mean 0.018 eV (under 2%), and by at most 0.05 eV but for two reaction energies (0.13 and 0.28 eV), whose searches probably found different products. The other 2 weren't compared. RPBE has no dispersion term, so can put a state that dispersion binds, as it does a large adsorbed molecule, far too high. The methods' agreement is therefore also counted without it. A value “on a cluster” is a hybrid's on the slab, corrected to the named method on a cluster that is cut from it, and so isn't independent of that hybrid's."], "members": [{"member": "0, (*O)₃SiF, bond to *O (a back bond)", "note": "Its own record lists a doubt. It counts from a form of the surface 0.25 eV below the prepared one.", "r²SCAN+rVV10": 1.55, "CCSD(T) on a cluster": 1.88, "HSE06-D3(BJ)": 1.73, "rev-vdW-DF2": 1.49, "RPBE": 2.5, "ωB97M-V on a cluster": 1.67}, {"member": "1, (*O)₂SiF₂, bond to *O (a back bond)", "note": "Its own record lists a doubt.", "r²SCAN+rVV10": 1.41, "CCSD(T) on a cluster": 1.74, "HSE06-D3(BJ)": 1.62, "rev-vdW-DF2": 1.37, "RPBE": 2.38, "ωB97M-V on a cluster": 1.55}, {"member": "2, (*O)SiF₃, bond to *O (a back bond)", "note": "Its own record lists a doubt.", "r²SCAN+rVV10": 1.38, "CCSD(T) on a cluster": 1.68, "HSE06-D3(BJ)": 1.55, "rev-vdW-DF2": 1.28, "RPBE": 2.08, "ωB97M-V on a cluster": 1.46}], "agreement": {"margin": 0.03, "all methods but CCSD(T) on a cluster and RPBE and ωB97M-V on a cluster": {"on_each_member's_sign": {"agree": 3, "disagree": 0}, "on_each_pair's_order": {"agree": 2, "disagree": 0, "too_close_to_tell": 1}}, "all methods": {"on_each_member's_sign": {"agree": 3, "disagree": 0}, "on_each_pair's_order": {"agree": 2, "disagree": 0, "too_close_to_tell": 1}}, "HSE06-D3(BJ) against r²SCAN+rVV10": {"on_each_member's_sign": {"agree": 3, "disagree": 0}, "on_each_pair's_order": {"agree": 2, "disagree": 0, "too_close_to_tell": 1}, "mean_difference": 0.187, "mean_absolute_difference_as_percent_of_the_mean_size": 12.9, "mean_absolute_difference_in_changes_between_members_as_percent_of_their_mean_size": 23.5}, "rev-vdW-DF2 against r²SCAN+rVV10": {"on_each_member's_sign": {"agree": 3, "disagree": 0}, "on_each_pair's_order": {"agree": 2, "disagree": 0, "too_close_to_tell": 1}, "mean_difference": -0.0667, "mean_absolute_difference_as_percent_of_the_mean_size": 4.6, "mean_absolute_difference_in_changes_between_members_as_percent_of_their_mean_size": 35.3}, "CCSD(T) on a cluster against r²SCAN+rVV10": {"on_each_member's_sign": {"agree": 3, "disagree": 0}, "on_each_pair's_order": {"agree": 2, "disagree": 0, "too_close_to_tell": 1}, "mean_difference": 0.32, "mean_absolute_difference_as_percent_of_the_mean_size": 22.1, "mean_absolute_difference_in_changes_between_members_as_percent_of_their_mean_size": 17.6}, "RPBE against r²SCAN+rVV10": {"on_each_member's_sign": {"agree": 3, "disagree": 0}, "on_each_pair's_order": {"agree": 2, "disagree": 0, "too_close_to_tell": 1}, "mean_difference": 0.873, "mean_absolute_difference_as_percent_of_the_mean_size": 60.4, "mean_absolute_difference_in_changes_between_members_as_percent_of_their_mean_size": 158.8}, "ωB97M-V on a cluster against r²SCAN+rVV10": {"on_each_member's_sign": {"agree": 3, "disagree": 0}, "on_each_pair's_order": {"agree": 2, "disagree": 0, "too_close_to_tell": 1}, "mean_difference": 0.113, "mean_absolute_difference_as_percent_of_the_mean_size": 7.8, "mean_absolute_difference_in_changes_between_members_as_percent_of_their_mean_size": 35.3}}}, {"quantity": "the adsorption energy, in eV", "methods_and_checks": ["Plane-wave PAW DFT on slabs in VASP 6.6.1, with no zero-point terms. A learned potential proposed the structures, r²SCAN+rVV10 converged them, and any other method is a single point on those. Where 17 saddles from the same search were set against experiments, mostly for small molecules on silicon and metals, r²SCAN+rVV10's energy from the gas was off by 0.38 eV on average (70% of their mean size), and too low in 16. Against seven measured activation energies of eliminations from silanes, halodisilanes and germanes in the gas, r²SCAN+rVV10 with zero-point terms was off by 0.18 eV on average (8%), and missed our mark on the changes between like reactions (0.28 eV off, or about 100% of their mean size). On those molecules ωB97M-V (7%) and CCSD(T) (5%) met our marks. The highest step of one atom's removal didn't predict the measured activation energies of eight whole etches of Si and SiO₂, and missed our mark. Three of those, all by halogens or their atoms, had a stage for which no path to a stable product was found, and the other five were off by 0.8 eV on average (about 80%). These checks, and any counts of repeated searches, are from calculations in our DFT code, another code. The quickest 26 of 28 steps that were searched afresh in both codes had the same sort of outcome, though in one a search found only a part of the path. Their r²SCAN+rVV10 barriers and other energies differed by a mean 0.018 eV (under 2%), and by at most 0.05 eV but for two reaction energies (0.13 and 0.28 eV), whose searches probably found different products. The other 2 weren't compared. RPBE has no dispersion term, so can put a state that dispersion binds, as it does a large adsorbed molecule, far too high. The methods' agreement is therefore also counted without it. A value “on a cluster” is a hybrid's on the slab, corrected to the named method on a cluster that is cut from it, and so isn't independent of that hybrid's."], "members": [{"member": "0, (*O)₃SiF, bond to *O (a back bond)", "note": "Its own record lists a doubt. It counts from a form of the surface 0.25 eV below the prepared one.", "r²SCAN+rVV10": -0.44, "CCSD(T) on a cluster": -0.43, "HSE06-D3(BJ)": -0.44, "rev-vdW-DF2": -0.37, "RPBE": 0.28, "ωB97M-V on a cluster": -0.44}, {"member": "1, (*O)₂SiF₂, bond to *O (a back bond)", "note": "Its own record lists a doubt.", "r²SCAN+rVV10": -0.56, "CCSD(T) on a cluster": -0.56, "HSE06-D3(BJ)": -0.58, "rev-vdW-DF2": -0.52, "RPBE": 0.08, "ωB97M-V on a cluster": -0.57}, {"member": "2, (*O)SiF₃, bond to *O (a back bond)", "note": "Its own record lists a doubt.", "r²SCAN+rVV10": -0.39, "CCSD(T) on a cluster": -0.31, "HSE06-D3(BJ)": -0.33, "rev-vdW-DF2": -0.29, "RPBE": 0.31, "ωB97M-V on a cluster": -0.34}], "agreement": {"margin": 0.03, "all methods but CCSD(T) on a cluster and RPBE and ωB97M-V on a cluster": {"on_each_member's_sign": {"agree": 3, "disagree": 0}, "on_each_pair's_order": {"agree": 3, "disagree": 0}}, "all methods": {"on_each_member's_sign": {"agree": 0, "disagree": 3}, "on_each_pair's_order": {"agree": 2, "disagree": 0, "too_close_to_tell": 1}}, "HSE06-D3(BJ) against r²SCAN+rVV10": {"on_each_member's_sign": {"agree": 3, "disagree": 0}, "on_each_pair's_order": {"agree": 3, "disagree": 0}, "mean_difference": 0.0133, "mean_absolute_difference_as_percent_of_the_mean_size": 5.8, "mean_absolute_difference_in_changes_between_members_as_percent_of_their_mean_size": 47.1}, "rev-vdW-DF2 against r²SCAN+rVV10": {"on_each_member's_sign": {"agree": 3, "disagree": 0}, "on_each_pair's_order": {"agree": 3, "disagree": 0}, "mean_difference": 0.07, "mean_absolute_difference_as_percent_of_the_mean_size": 15.1, "mean_absolute_difference_in_changes_between_members_as_percent_of_their_mean_size": 35.3}, "CCSD(T) on a cluster against r²SCAN+rVV10": {"on_each_member's_sign": {"agree": 3, "disagree": 0}, "on_each_pair's_order": {"agree": 3, "disagree": 0}, "mean_difference": 0.03, "mean_absolute_difference_as_percent_of_the_mean_size": 6.5, "mean_absolute_difference_in_changes_between_members_as_percent_of_their_mean_size": 47.1}, "RPBE against r²SCAN+rVV10": {"on_each_member's_sign": {"agree": 0, "disagree": 3}, "on_each_pair's_order": {"agree": 2, "disagree": 0, "too_close_to_tell": 1}, "mean_difference": 0.687, "mean_absolute_difference_as_percent_of_the_mean_size": 148.2, "mean_absolute_difference_in_changes_between_members_as_percent_of_their_mean_size": 47.1}, "ωB97M-V on a cluster against r²SCAN+rVV10": {"on_each_member's_sign": {"agree": 3, "disagree": 0}, "on_each_pair's_order": {"agree": 3, "disagree": 0}, "mean_difference": 0.0133, "mean_absolute_difference_as_percent_of_the_mean_size": 4.3, "mean_absolute_difference_in_changes_between_members_as_percent_of_their_mean_size": 35.3}}}, {"quantity": "the reaction energy, in eV", "methods_and_checks": ["Plane-wave PAW DFT on slabs in VASP 6.6.1, with no zero-point terms. A learned potential proposed the structures, r²SCAN+rVV10 converged them, and any other method is a single point on those. Where 17 saddles from the same search were set against experiments, mostly for small molecules on silicon and metals, r²SCAN+rVV10's energy from the gas was off by 0.38 eV on average (70% of their mean size), and too low in 16. Against seven measured activation energies of eliminations from silanes, halodisilanes and germanes in the gas, r²SCAN+rVV10 with zero-point terms was off by 0.18 eV on average (8%), and missed our mark on the changes between like reactions (0.28 eV off, or about 100% of their mean size). On those molecules ωB97M-V (7%) and CCSD(T) (5%) met our marks. The highest step of one atom's removal didn't predict the measured activation energies of eight whole etches of Si and SiO₂, and missed our mark. Three of those, all by halogens or their atoms, had a stage for which no path to a stable product was found, and the other five were off by 0.8 eV on average (about 80%). These checks, and any counts of repeated searches, are from calculations in our DFT code, another code. The quickest 26 of 28 steps that were searched afresh in both codes had the same sort of outcome, though in one a search found only a part of the path. Their r²SCAN+rVV10 barriers and other energies differed by a mean 0.018 eV (under 2%), and by at most 0.05 eV but for two reaction energies (0.13 and 0.28 eV), whose searches probably found different products. The other 2 weren't compared. RPBE has no dispersion term, so can put a state that dispersion binds, as it does a large adsorbed molecule, far too high. The methods' agreement is therefore also counted without it. A value “on a cluster” is a hybrid's on the slab, corrected to the named method on a cluster that is cut from it, and so isn't independent of that hybrid's."], "members": [{"member": "0, (*O)₃SiF, bond to *O (a back bond)", "note": "Its own record lists a doubt. It counts from a form of the surface 0.25 eV below the prepared one.", "r²SCAN+rVV10": -1.29, "CCSD(T) on a cluster": -1.3, "HSE06-D3(BJ)": -1.3, "rev-vdW-DF2": -1.18, "RPBE": -0.7, "ωB97M-V on a cluster": -1.26}, {"member": "1, (*O)₂SiF₂, bond to *O (a back bond)", "note": "Its own record lists a doubt. It's to the lowest product found, which is at another bond or site than the path. The path's own is -0.30 eV in r²SCAN+rVV10.", "r²SCAN+rVV10": -0.35, "HSE06-D3(BJ)": -0.31, "rev-vdW-DF2": -0.26, "RPBE": 0.2}, {"member": "2, (*O)SiF₃, bond to *O (a back bond)", "note": "Its own record lists a doubt. It's to the lowest product found. The path's own is +0.41 eV in r²SCAN+rVV10.", "r²SCAN+rVV10": 0.07, "HSE06-D3(BJ)": 0.06, "rev-vdW-DF2": 0.03, "RPBE": 0.02}], "agreement": {"margin": 0.03, "all methods but CCSD(T) on a cluster and RPBE and ωB97M-V on a cluster": {"on_each_member's_sign": {"agree": 2, "disagree": 0, "too_close_to_tell": 1}, "on_each_pair's_order": {"agree": 3, "disagree": 0}}, "all methods": {"on_each_member's_sign": {"agree": 1, "disagree": 1, "too_close_to_tell": 1}, "on_each_pair's_order": {"agree": 2, "disagree": 1}}, "HSE06-D3(BJ) against r²SCAN+rVV10": {"on_each_member's_sign": {"agree": 3, "disagree": 0}, "on_each_pair's_order": {"agree": 3, "disagree": 0}, "mean_difference": 0.00667, "mean_absolute_difference_as_percent_of_the_mean_size": 3.5, "mean_absolute_difference_in_changes_between_members_as_percent_of_their_mean_size": 3.7}, "rev-vdW-DF2 against r²SCAN+rVV10": {"on_each_member's_sign": {"agree": 2, "disagree": 0, "too_close_to_tell": 1}, "on_each_pair's_order": {"agree": 3, "disagree": 0}, "mean_difference": 0.0533, "mean_absolute_difference_as_percent_of_the_mean_size": 14.0, "mean_absolute_difference_in_changes_between_members_as_percent_of_their_mean_size": 11.0}, "RPBE against r²SCAN+rVV10": {"on_each_member's_sign": {"agree": 1, "disagree": 1, "too_close_to_tell": 1}, "on_each_pair's_order": {"agree": 2, "disagree": 1}, "mean_difference": 0.363, "mean_absolute_difference_as_percent_of_the_mean_size": 69.6, "mean_absolute_difference_in_changes_between_members_as_percent_of_their_mean_size": 47.1}}}]}